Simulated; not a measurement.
{"formula": "MgNi2P", "space_group": "Cmcm", "property": "optical response and colour of a metal", "method": {"name": "r²SCAN", "program": "dft", "known_error": "In our tests on 21 metals, its reflectance near 633 nm missed the measured one by 4 percentage points in the median, but by 19 to 28 in copper, TiN and AuAl₂, and in an earlier test by 38 in VN."}, "notes": ["The spectrum is that of independent particles, without local fields or spin–orbit coupling. The free electrons' damping isn't calculated, but taken as 0.1 eV. The transitions between bands are smeared by 0.1 eV, and their lifetimes, which would smooth peaks and dips, are left out.", "A reflectance is a flat surface's at normal incidence, and the colour is that of its mirror reflection in daylight. They and ε are means over polarisations. The film is free-standing and has that mean ε, and the sunlight is AM1.5G. The sphere is far smaller than the wavelength, and a value for a range is a mean over photon energy. The dip is the lowest clear local minimum from 390 to 750 nm, and its place is only rough.", "The lowest plasmon is taken as the first energy at which ε₁ rises through zero with an ε₂ under 2, or under 5 if that zero is sharp. The strongest peak of energy loss can lie far higher. Over 8 eV ε₁ often grazes zero, so the plasmon can be many eV wide, and another zero could have counted. Its energy hasn't been tested against measurement."], "caution": "The crystal's structure or ground state is in some doubt; see the notes after the results.", "structure": {"cell": {"a": 3.443, "b": 9.284, "c": 6.407}, "sites": [["Mg", "4c", 0, 0.0439, 0.25], ["Ni", "8f", 0, 0.3461, 0.0556], ["P", "4c", 0, 0.7648, 0.25]], "relaxed_in": "r²SCAN", "starting_structure": "a calculated one from the Alexandria database"}, "values": {"unscreened_plasma_energy_of_free_electrons_eV": 4.51, "least_unscreened_plasma_energy_over_polarisations_eV": 4.17, "polarisation_of_plasmon_and_onset": "along a", "lowest_plasmon_eV": 18.9, "interband_onset_eV": null, "reflectance_percent": {"450 nm": 39, "550 nm": 51, "633 nm": 52, "650 nm": 52}, "permittivity_at_633_nm": {"ε1": 0.57, "ε2": 17}, "dip_in_reflectance": {"wavelength_nm": 410, "reflectance_percent": 36}, "interband_ε2": {"0.5 eV": 33, "0.75 eV": 28, "1 eV": 20, "1.25 eV": 17, "1.5 eV": 18, "2 eV": 17, "3 eV": 8.6, "5 eV": 6.4}, "colour_CIELAB": {"L*": 76, "a*": -1, "b*": 12, "C*": 12}, "sunlight_absorbed_by_an_opaque_piece_percent": 45, "daylight_through_a_10_nm_film_percent": 30, "width_of_hyperbolic_range_eV": 0.0, "absorption_of_a_small_sphere_in_water_um2_per_um3": {"400 to 700 nm": 20, "700 to 1350 nm": 6.9}, "mean_interband_ε2_from_800_to_2500_nm": 22}, "ground_state": {"method": "r²SCAN", "program": "dft", "energy_above_hull_meV_per_atom": 37, "magnetic_order": "none"}, "notes_on_the_results": {"notes": ["The free electrons' plasma energy is 4.51 eV (5.0 along a, 4.3 along b and 4.2 along c). The plasmon is given for light polarised along a, where the crystal conducts best. That polarisation's ε₁ first rises through zero at 1.87 eV, but with an ε₂ of 17 that is too damped to count as a plasmon. The lowest zero that is sharp, or has little loss, is the plasmon at 18.90 eV.", "Up to 8 eV, the mean ε₂ of the transitions between bands has a local peak of 12 at 3.4 eV. For light polarised along a, the ε₂ of the transitions between bands is already over 1 at 0.3 eV, the lowest energy that is looked at, so no onset is given. A clear window, in which it stays under 1 just above the plasmon, is looked for only where the plasmon lies under 5 eV.", "At 633 nm, by axis, ε is −0.17 + 18i along a, −3.7 + 9.5i along b and 5.6 + 23i along c.", "The absorption of a small sphere of it in water has no strong, clear peak between 0.5 and 5 eV, but rises to 59 μm² per μm³ by 5 eV. The sphere's plasmon needs ε₁ near −3.5 and a small ε₂.", "From 4.69 eV to 6.92 eV, ε₁ is negative for one polarisation and positive for another, and that is the widest of several such stretches. But to count as hyperbolic it has to be larger in size than ε₂ in both, and no such range is 0.05 eV wide. Within that stretch it comes nearest at 4.87 eV, where ε is 1.1 + 6.3i along a, 0.56 + 5.3i along b and −1.1 + 6.8i along c.", "The remaining notes are on the crystal's structure and ground state.", "The crystal lies 37 meV per atom above another structure of this formula, one from the Materials Project in space group Pnma."]}, "run_times": {"this_property": ["r²SCAN single point with independent-particle optics (8 atoms, 600 k-points, 300-point k-mesh for the optics, 105 bands, k·p interpolation between the k-points): 2.2 min on 4 vCPUs (Intel Xeon)."]}}